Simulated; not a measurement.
{"formula": "Sr2CuO2I2", "space_group": "I4/mmm", "property": "magnetic ground state among collinear orders", "method": {"name": "r²SCAN+rVV10", "program": "dft", "known_error": "On insulators without a U in our tests, it told rightly whether a magnet has a net moment or is an antiferromagnet in 124 of 135, missed measured ordered moments by 0.4 μB on average, and gave an order to 9 of 22 that really have none. Its competing phases and elements may have used one too. Put on one zero, their energies agreed within 0.13 meV per atom in nine of ten, but about one magnetic run in fifty ended in another state."}, "notes": ["The moments are spins alone, and a site's is that within a sphere whose radius is about 0.4 of its atom's shortest bond.", "The values with spin–orbit coupling rest on a further run, with no atom moved and the spins started along c. All the others leave it out.", "Without a U, the gap in r²SCAN+rVV10 of a compound with moments on an open d shell can be several times too narrow."], "caution": "Some of these results are doubtful; see the notes after them.", "values": {"magnetic_order": "antiferromagnetic", "kind_of_order_is_decided_in_this_method": true, "net_moment_μB_per_formula_unit": 0.0, "site_moments_μB": {"Cu": [0.5, -0.5]}, "with_spin_orbit": {"sizes_of_spin_moments_μB": {"Cu": 0.5}}, "without_it_on_the_same_k_points": {"sizes_of_spin_moments_μB": {"Cu": 0.5}}, "list_of_orders": [{"order": "the ground state's order (spins opposed in all of the Cu–Cu pairs at 4.02 Å)", "energy_meV_per_magnetic_atom": -76}, {"order": "parallel spins (0.1 μB on Cu)", "energy_meV_per_magnetic_atom": 0}, {"order": "no moments", "energy_meV_per_magnetic_atom": 6.9}]}, "structure": {"cell": {"a": 4.02, "c": 19.825}, "sites": [["Sr", "4e", 0, 0, 0.417], ["Cu", "2a", 0, 0, 0], ["O", "4c", 0, 0.5, 0], ["I", "4e", 0, 0, 0.1703]], "relaxed_in": "r²SCAN+rVV10", "starting_structure": "a calculated one from the Materials Project"}, "ground_state": {"method": "r²SCAN+rVV10", "program": "dft", "energy_above_hull_meV_per_atom": 0}, "notes_on_the_results": {"notes": ["By their coarse meshes of k-points, the list's energies can be several meV off.", "Spins are opposed in all of the Cu–Cu pairs at 4.02 Å and in none at 5.68 Å. The spins form alternating (110) layers, 2.8 Å apart. The pairs that O bridges at over 140° are Cu–O–Cu at 4.02 Å (180°), all opposed.", "This is the lowest state found from seven collinear starts. The list's distances and energies, per Cu, are from rougher runs with fewer k-points, on the structure relaxed from parallel spins. With the two compared states relaxed and with the full k-points, this state lies 75 meV per Cu below the state without moments. In the list, the states at 0 and +6.9 are metals."]}}